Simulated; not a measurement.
{"formula": "Cs2Th(PO4)2", "space_group": "I4_1/amd", "property": "refractive index and optical absorption", "method": {"name": "r²SCAN by independent particles, moved to HSE06's gap, without excitons, local fields, phonons or spin–orbit coupling", "program": "dft", "known_error": "In our tests on 54 crystals with direct gaps over 1.2 eV, it missed the refractive index measured below the gap by 3% on average, while Abbe numbers were about a quarter too high, and absorption near the edge was often only half the measured."}, "notes": ["The remaining notes are on the crystal's structure and ground state.", "The gap in r²SCAN is typically 20 to 30% too narrow, by our tests."], "structure": {"origin_choice": 2, "cell": {"a": 7.22, "c": 17.613}, "sites": [["Cs", "8c", 0, 0, 0], ["Th", "4b", 0, 0.25, 0.375], ["P", "8e", 0, 0.25, 0.197], ["O", "16h", 0, 0.0769, 0.6044], ["O", "16h", 0, 0.0818, 0.251]], "relaxed_in": "r²SCAN", "starting_structure": "a guess, made by putting other elements into another crystal's structure, and relaxing or resizing it with learned potentials"}, "values": {"refractive_index_at_long_wavelengths": 1.67, "electronic_permittivity": 2.78, "refractive_index_at_589_nm": 1.68, "refractive_index_at_589_nm_by_polarisation": {"across c": 1.68, "along c": 1.69}, "birefringence_at_long_wavelengths": 0.016, "birefringence_at_589_nm": 0.017, "abbe_number": 61, "onset_of_direct_absorption_at_1_per_μm_eV": 6.68, "onset_above_band_gap_eV": 1.2, "onset_of_direct_absorption_at_10_per_μm_eV": 6.85, "direct_absorption_at_589_nm_per_μm": 0, "efficiency_of_an_ideal_solar_cell_0.5_μm_thick_by_direct_absorption_percent": 0.0}, "ground_state": {"method": "r²SCAN", "program": "dft", "energy_above_hull_meV_per_atom": 0, "magnetic_order": "none"}, "notes_on_the_results": {"notes": ["Every transition is moved up by 1.00 eV, which makes the least direct gap 5.62 eV, as in HSE06. The band gap in HSE06 is 5.48 eV, and without phonons nothing is absorbed between the two.", "The transition across r²SCAN's least direct gap, at Γ, is forbidden or nearly so: its Kane energy 2|p|²/m is under 0.01 eV. The first transition at that point whose mean Kane energy is 1 eV or more lies 1.46 eV higher.", "Direct absorption that is under 1 per μm, but can still matter in a thick piece, begins at the least direct gap of 5.62 eV.", "Up to 13 eV, the mean ε₂, smoothed by 0.1 eV, has peaks of 1.5 at 7.2 eV, 1.5 at 8.7 eV, 3.5 at 10.0 eV and 2.8 at 11.2 eV.", "The onsets share the error of HSE06's gap. In our tests on crystals other than halides to which it gave 4 to 6 eV, HSE06 missed 14 measured band gaps by 0.4 eV on average, nearly always too narrow, and 28 edges of absorption by as much, either way."]}, "run_times": {"this_property": ["HSE06 single point with band energies (26 atoms, 16 k-points, bands at 2 k-points): 25 s on 16 vCPUs (Intel Xeon).", "r²SCAN single point with independent-particle optics (26 atoms, 36 k-points, 18-point k-mesh for the optics, 204 bands, k·p interpolation between the k-points): 2.1 min on 4 vCPUs (Intel Xeon).", "r²SCAN single point with independent-particle optics (26 atoms, 36 k-points, 1 k-point for the optics, 79 empty bands): 48 s on 4 vCPUs (Intel Xeon).", "Together these used 18 vCPU-minutes."]}}